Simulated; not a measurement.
{"formula": "K2U2O7", "space_group": "P2_1/c", "property": "refractive index and optical absorption", "method": {"name": "r²SCAN with spin–orbit coupling, by independent particles, with the shift that would give HSE06's gap without the coupling, and without excitons, local fields or phonons", "program": "dft", "known_error": "In our tests it missed 15 measured gaps of compounds of Tl, Pb or Bi by 0.4 eV on average, mostly too low, and eight refractive indices were 4% too high."}, "notes": ["Each transition is smeared by 0.1 eV, which limits how well an onset is placed.", "The remaining notes are on the crystal's structure and ground state.", "Where empty 5f levels set the gap, that in r²SCAN can be far narrower than a hybrid functional's, and we haven't tested it against measurement.", "With spin–orbit coupling a gap in r²SCAN is usually too narrow, so it needn't be nearer the real one than the gap without."], "caution": "Some of these results are doubtful; see the notes after them.", "values": {"refractive_index_at_long_wavelengths": 1.91, "electronic_permittivity": 3.65, "refractive_index_at_589_nm": 1.97, "refractive_index_at_589_nm_by_polarisation": {"along b": 1.94, "nearly perpendicular to the bc plane": 1.97, "at 5° from c": 1.99}, "birefringence_at_long_wavelengths": 0.065, "birefringence_at_589_nm": 0.05, "abbe_number": 21, "onset_of_direct_absorption_at_1_per_μm_eV": 3.47, "onset_above_band_gap_eV": 0.37, "onset_of_direct_absorption_at_10_per_μm_eV": 4.09, "direct_absorption_at_589_nm_per_μm": 0, "efficiency_of_an_ideal_solar_cell_0.5_μm_thick_by_direct_absorption_percent": 1.6}, "structure": {"cell": {"a": 7.02, "b": 8.006, "c": 6.972, "beta": 109.76}, "sites": [["K", "4e", 0.4941, 0.1191, 0.2287], ["U", "4e", 0.0064, 0.6228, 0.7776], ["O", "2a", 0, 0, 0], ["O", "4e", 0.0173, 0.6383, 0.1098], ["O", "4e", 0.2748, 0.1376, 0.8155], ["O", "4e", 0.2876, 0.6202, 0.8713]], "relaxed_in": "r²SCAN", "starting_structure": "a measured one from the Crystallography Open Database"}, "ground_state": {"method": "r²SCAN", "program": "dft", "energy_above_hull_meV_per_atom": 0, "magnetic_order": "none"}, "notes_on_the_results": {"notes": ["Every transition is moved up by 1.55 eV, which without the coupling would make the least direct gap 3.61 eV, as in HSE06. The coupling narrows r²SCAN's least direct gap by 0.50 eV, to 1.55 eV, which the shift makes 3.10 eV. It narrows r²SCAN's band gap by 0.50 eV, and the same change turns the 3.61 eV in HSE06 into 3.10 eV.", "Direct absorption that is under 1 per μm, but can still matter in a thick piece, begins at the least direct gap of 3.10 eV.", "Some polarisation reaches 1 per μm at 3.38 eV, and at 4.32 eV all of them do, a spread of 0.95 eV. The first polarisation lies along b and the last perpendicular to the bc plane, 90° apart.", "Up to 10 eV, the mean ε₂, smoothed, has peaks of 2.3 at 5.7 eV and 2.9 at 8.7 eV.", "Sunlight (AM1.5G) offers 1.3 mA/cm² above the band gap of 3.10 eV, of which a film 500 nm thick on a mirror, with no reflection at its front, absorbs 0.6. With only the radiative loss of a perfect absorber with that gap, a film's efficiency would be 1.6%. That is as uncertain as the absorption near the edge.", "Without the coupling, by the same functional and shift, absorption would reach 1 per μm at 3.83 eV, which is 0.22 eV above its band gap of 3.61 eV; the spread between polarisations would be 0.74 eV; the index at 589 nm would be 1.97; the Abbe number would be 22.5; a film's efficiency would be 0.3%.", "With an empty 5f shell, the real absorption can begin far under HSE06's gap. UO₃'s begins about 1 eV under it (Wei et al., Chem. Sci. 16, 6744, 2025), and uranyl salts absorb from 2.5 eV (Skrodzki et al., Sci. Rep. 8, 11629, 2018), though our HSE06 gives UO₂F₂ a gap of 5.0 eV. The shift exceeds the unshifted direct gap with the coupling, so the strength of the absorption near the edge is uncertain. r²SCAN misplaces the f levels of uranium, so the transitions from or to them are unreliable.", "The remaining notes are on the crystal's structure and ground state.", "Its volume ends 5% larger than in the measured structure from which it began, which is beyond the usual error.", "The crystal's relaxation began in space group P2_1 with 22 atoms in the primitive cell, and ended within 0.03 Å of the higher symmetry of space group P2_1/c."]}, "run_times": {"this_property": ["r²SCAN single point (22 atoms, 36 k-points): 82 s on 4 vCPUs (AMD EPYC).", "r²SCAN single point (22 atoms, 120 k-points): 43 s on 16 vCPUs (AMD EPYC).", "HSE06 single point with band energies (22 atoms, 36 k-points, bands at 7 k-points): 5.1 min on 16 vCPUs (AMD EPYC).", "r²SCAN+SOC single point with band energies (22 atoms, 36 k-points, with a search for the band edges over many further k-points): 6.9 min on 16 vCPUs (AMD EPYC).", "r²SCAN+SOC single point with independent-particle optics (22 atoms, 90 k-points, 720-point k-mesh for the optics, 246 empty bands): 45 min on 32 vCPUs (AMD EPYC).", "r²SCAN single point with independent-particle optics (22 atoms, 90 k-points, 720-point k-mesh for the optics, 123 empty bands): 6.1 min on 16 vCPUs (AMD EPYC).", "r²SCAN single point with independent-particle optics (22 atoms, 48 k-points, 123 empty bands): 67 min on 4 vCPUs (AMD EPYC).", "Together these used 33 vCPU-hours."]}}